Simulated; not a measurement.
{"formula": "Rb2UOs3O12", "space_group": "C2", "property": "orbital make-up of the electronic states", "method": {"name": "r²SCAN, with Löwdin's projections of the states", "program": "our DFT code", "known_error": "In our tests on 61 crystals, our DFT code and VASP agreed within 0.05 eV on a centre and 1 point on a share nine times in ten, but another choice of orbitals often changes a share by 10 to 60% of itself, and typically moves a centre by 0.1 eV, or by 0.3 for an early metal's d and 0.7 for a metal's p."}, "notes": ["Our DFT code projects the states on free atoms' orbitals, made orthogonal by Löwdin's method, and our own script averages over energy, so counts and shares are approximate.", "A shell's centre is the mean energy of the middle 80% of its filled states, over all its element's atoms, and its marks are the means around their 10% and 90% points. Its count includes its share of the bonds, so a formally empty shell has one too.", "What a shell has below the lowest energy that is counted, as in the 2s bands of N, O and F, is left out, so its count can be short.", "Energies are from the Fermi level, and states are counted down to −12 eV, or −17 for Rb 4p. A shell may have gaps between its marks, so its centre is a mean and needn't be a level. Weight in a distant band can pull a mark far out, and the centre too.", "In reality the 5f states of U are much changed by spin–orbit coupling and by correlation, which are left out, so their figures are only a rough guide.", "Densities of states are of both spins, and are converged to about 5%, except beside narrow peaks and in dips. Those at the Fermi level are averaged over about 0.1 eV, so beside a steep edge they take in its tail.", "The empty d shell of Rb isn't projected on, though those of Ca, Sr and Ba are. So the other atoms' figures take in part of that weight, and can read up to about a fifth higher than they would beside one of those three.", "The rest of the states lies in shells that aren't named, such as most elements' outer s, or in no orbital, as between the atoms. Most metals' empty p shells aren't projected on, so their neighbours' counts and shares take in part of that weight.", "The d shell of U is wide enough to take in part of the neighbours' states, so its weight in the filled states and at the Fermi level can be too high.", "These states are calculated without spin–orbit coupling, which would split Os 5d and Rb 4p.", "The remaining notes are on the crystal's structure and ground state.", "Without a U, r²SCAN can turn an insulating oxide or halide with moments into a metal.", "The magnetic orders were compared without spin–orbit coupling, which is strong on Os, and can change which is lowest.", "r²SCAN can give a metal moments that are too large, or that the real one lacks, and can choose the wrong order."], "values": {"filled_shells": {"Rb 4p": {"electrons_per_atom": 6.0, "centre_eV": -10.71, "lower_mark_eV": -10.8, "upper_mark_eV": -10.6}, "U 6d": {"electrons_per_atom": 1.7, "centre_eV": -4.81, "lower_mark_eV": -7.0, "upper_mark_eV": -2.9}, "U 5f": {"electrons_per_atom": 2.5, "centre_eV": -3.05, "lower_mark_eV": -5.4, "upper_mark_eV": -0.7}, "Os 5d": {"electrons_per_atom": 5.2, "centre_eV": -4.84, "lower_mark_eV": -8.1, "upper_mark_eV": -0.4}, "O 2p": {"electrons_per_atom": 4.8, "centre_eV": -4.21, "lower_mark_eV": -7.3, "upper_mark_eV": -1.9}}, "states_at_the_fermi_level_per_eV_per_atom": 0.33, "mean_states_per_eV_per_atom_in_ranges_from_the_fermi_level": {"−1.5 to 0 eV": 0.3, "−0.3 to 0 eV": 0.35, "0 to 0.3 eV": 0.19, "0 to 1.5 eV": 0.41}, "shares_at_the_fermi_level_percent": {"Os 5d": 50, "O 2p": 41, "U 5f": 6, "U 6d": 1, "the rest": 3}, "states_at_the_fermi_level_per_eV_per_atom_of_its_element": {"U 6d": 0.044, "U 5f": 0.33, "Os 5d": 0.98, "O 2p": 0.2}}, "structure": {"cell": {"a": 12.42, "b": 7.211, "c": 7.464, "beta": 123.79}, "sites": [["Rb", "4c", 0.1142, 0, 0.8513], ["U", "2a", 0, 0.4823, 0], ["Os", "2b", 0, 0.4784, 0.5], ["Os", "4c", 0.2496, 0.2303, 0.5006], ["O", "4c", 0.075, 0.4758, 0.8092], ["O", "4c", 0.1147, 0.28, 0.5421], ["O", "4c", 0.1178, 0.6605, 0.5348], ["O", "4c", 0.1301, 0.2738, 0.1911], ["O", "4c", 0.1324, 0.6875, 0.1881], ["O", "4c", 0.1949, 0.9785, 0.4626]], "relaxed_in": "r²SCAN", "starting_structure": "a calculated one from the Alexandria database"}, "ground_state": {"method": "r²SCAN", "program": "our DFT code", "energy_above_hull_meV_per_atom": 0, "magnetic_order": "antiferromagnetic"}, "notes_on_the_results": {"notes": ["Within 1.5 eV of the Fermi level the density of states, per eV and atom and averaged over about 0.1 eV, is highest (0.92) at +0.90 eV. It stays above half of that from +0.68 to +1.28 eV. Unaveraged, it is under 0.002, as in a gap or a very light band, from about −1.57 to −1.17 eV.", "The remaining notes are on the crystal's structure and ground state.", "The crystal's relaxation began in space group R-3m with 18 atoms in the primitive cell, and didn't keep that symmetry.", "Against the structure on which the magnetic orders were first compared, the lowest one's relaxation shifts atoms by up to 0.16 Å."]}, "run_times": {"this_property": ["Our DFT code, r²SCAN single point with density of states (36 atoms, 100 k-points, 567-point k-mesh for the density of states, spin-polarised): 5.9 min on 16 vCPUs (AMD EPYC)."]}}